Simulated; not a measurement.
{"formula": "HgCdS2", "space_group": "I-42d", "property": "piezoelectric response", "method": {"name": "r²SCAN+rVV10, from the Berry phases and stresses of strained cells, the Born charges and the vibrations at Γ, at 0 K, with the response to a field in r²SCAN", "program": "dft", "known_error": "In our tests of r²SCAN on three crystals like wurtzite, d₃₃ was 2 to 20% from the measured one, and a soft crystal's coefficients, or those whose electrons' and atoms' parts largely cancel, can be much further off."}, "notes": ["The coefficients are the independent ones of one domain, in Voigt's notation, with x along a and y in the plane of a and b. e is for a held strain, and d for a free crystal. Both change sign in the inverted crystal.", "The values leave out spin–orbit coupling.", "The remaining notes are on the crystal's structure and ground state.", "Without spin–orbit coupling, a narrow gap in r²SCAN+rVV10 of a compound of Sb, Te, Hg or Tl can be too wide as well as too narrow."], "values": {"largest_longitudinal_e_C_per_m2": 0.59, "largest_longitudinal_d_pC_per_N": 13.3, "largest_shear_d_pC_per_N": 25.0, "size_of_hydrostatic_d_pC_per_N": 0.0, "largest_longitudinal_g_mV_m_per_N": 96.3, "largest_thickness_coupling_k2_percent": 2.9, "largest_shear_thickness_coupling_k2_percent": 8.8, "largest_clamped_film_e31f_C_per_m2": 0.62, "largest_harvesting_figure_GPa": 2.9, "e_C_per_m2": {"e14": 0.5, "e36": 0.55}, "d_pC_per_N": {"d14": 22.1, "d36": 25.0}, "elastic_constants_GPa": {"C11": 72.5, "C12": 57.6, "C13": 57.8, "C33": 73.3, "C44": 22.5, "C66": 22.1}}, "structure": {"cell": {"a": 5.866, "c": 11.767}, "sites": [["Hg", "4a", 0, 0, 0], ["Cd", "4b", 0, 0, 0.5], ["S", "8d", 0.2535, 0.25, 0.125]], "relaxed_in": "r²SCAN+rVV10", "starting_structure": "a calculated one from the Alexandria database"}, "ground_state": {"method": "r²SCAN+rVV10", "program": "dft", "energy_above_hull_meV_per_atom": 26, "magnetic_order": "none"}, "notes_on_the_results": {"notes": ["The longitudinal e is largest in size along (x, y, z) = (0.58, 0.58, 0.58), at +0.59 C/m². Of that, −0.87 comes from the electrons with the atoms held, and +1.46 from the atoms' shifts, to which the vibration at 205 cm⁻¹ (80% S and 16% Cd, by kinetic energy) gives +0.87.", "A plate's most nearly longitudinal thickness vibration has a coupling k² of up to 2.9%, with the plate's normal along (x, y, z) = (0.58, 0.58, 0.57). Along it, the static permittivity with the cell held is 14.3, and the stiffness against stretching is 93 GPa. A shear thickness vibration's k² is up to 8.8%, with the normal along (x, y, z) = (0.72, 0.00, 0.70). Its motion is along (x, y, z) = (0.00, 1.00, 0.00), with an e of 0.52 C/m² in size and a stiffness at zero field of 22.3 GPa. The static permittivity along that normal is 14.5.", "In a film that its substrate holds in the plane, the transverse coefficient e₃₁,f, which is the charge on its faces for a stretch in the plane, is up to 0.62 C/m² in size, with the film's normal along (x, y, z) = (0.58, 0.58, 0.57). With that normal, e₃₁,f is −0.62 C/m² for a stretch along (x, y, z) = (0.71, −0.71, 0.00), against −0.59 for one across that. Of the −0.62, +0.89 comes from the electrons with the atoms held, and −1.51 from the atoms' shifts. The harvesting figure e₃₁,f²/ε is up to 2.9 GPa, with the normal along (x, y, z) = (0.58, 0.58, 0.56), where the film's relative permittivity is 14.7.", "In size, the largest longitudinal d is 13.3 pC/N, along (x, y, z) = (0.58, 0.58, 0.58). The largest voltage coefficient g of a plate with electrodes on its faces, which is d over the free crystal's permittivity, both along its normal, is 96.3 mV m/N, along (x, y, z) = (0.58, 0.58, 0.56). The largest shear coefficient of any cut is 25.0 pC/N in size, with the field along c, and the shear in the plane normal to the field. The crystal isn't polar, so an equal pressure on all sides gives no polarisation."]}, "run_times": {"this_property": ["r²SCAN+rVV10 finite-difference Γ-point phonons with their ground state (8 atoms, 200 k-points): 69 s on 16 vCPUs (Intel Xeon).", "r²SCAN DFPT permittivity and Born charges with their ground state (8 atoms, 200 k-points, further k-points of its own for the field's response): 32 s on 16 vCPUs (AMD EPYC).", "r²SCAN+rVV10 single point with Berry-phase polarisation (8 atoms, 8×8×8 k-mesh): 16 s on 4 vCPUs (AMD EPYC).", "r²SCAN+rVV10 single point with Berry-phase polarisation, 4 runs (8 atoms, 8×8×8 k-mesh): 21 to 32 s each on 16 vCPUs (Intel Xeon), summing to 1.8 min.", "Together these used 57 vCPU-minutes."]}}